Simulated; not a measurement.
{"formula": "Ti2PtC", "space_group": "R-3m", "property": "electric field gradients and quadrupole couplings", "method": {"name": "r²SCAN", "program": "dft", "known_error": "These runs use's own PAW data, which differ from the ground state's."}, "notes": ["The gradients are for atoms at rest. Vzz is the tensor's principal value of largest size. A coupling is the size of eQVzz/h, for the isotope's tabulated quadrupole moment Q (Stone, IAEA, INDC(NDS)-0833, 2021).", "Spin–orbit coupling is left out, which can move the gradients at and beside Pt. In our tests it moved some heavy elements' by next to nothing, and Bi's in Bi₂Se₃ by over half.", "We haven't compared a gradient at Pt with measurement, so the known error doesn't cover it."], "caution": "Some of these results are doubtful; see the notes after them.", "values": {"sites": {"Ti": {"Vzz_1e21_V_per_m2": 0.16, "asymmetry": 0.0, "isotope": "49Ti", "quadrupole_coupling_size_MHz": 0.932, "highest_NQR_line_MHz": 0.2}, "Pt": {"Vzz_1e21_V_per_m2": 0.45, "asymmetry": 0.0, "Vzz_axis": "along c"}, "C": {"Vzz_1e21_V_per_m2": 0.1, "asymmetry": 0.0}}}, "structure": {"cell": {"a": 2.994, "c": 20.214}, "sites": [["Ti", "6c", 0, 0, 0.2261], ["Pt", "3a", 0, 0, 0], ["C", "3b", 0, 0, 0.5]], "relaxed_in": "r²SCAN", "starting_structure": "a calculated one from the Alexandria database"}, "ground_state": {"method": "r²SCAN", "program": "dft", "energy_above_hull_meV_per_atom": 90, "magnetic_order": "none"}, "notes_on_the_results": {"notes": ["At Pt, a coarser mesh of k-points changes the gradient by 6%.", "By Löwdin's projections in the DFT code, Pt's d orbitals hold 8.98 electrons, and dxy + dx²−y² − (dxz + dyz)/2 − dz² is +0.16, with z along the axis of Vzz. These counts move charge from anions to cations, so they compare only between sites with like neighbours, and to about 0.03 electron. A positive imbalance makes Vzz more positive, but uneven p orbitals, which aren't counted, often outweigh it.", "The gradient at Pt is what is left of large parts that cancel.", "At Ti and C, a coarser mesh of k-points may change the gradient by up to a quarter, or by 0.04 × 10²¹ V/m² where it is small."]}, "run_times": {"this_property": ["r²SCAN single point with electric field gradients (4 atoms, 21,600 k-points): 2.1 min on 4 vCPUs (Intel Xeon).", "r²SCAN single point with electric field gradients on a coarser k-mesh as a check (4 atoms, 7,744 k-points): 26 s on 4 vCPUs (Intel Xeon).", "r²SCAN single point (4 atoms, 5,324 k-points): 24 s on 4 vCPUs (AMD EPYC).", "Together these used 12 vCPU-minutes."]}}